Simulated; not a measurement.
{"formula": "InSe", "space_group": "R3m", "property": "point defect", "of": {"defect": "F on Se's site", "site": ["Se", "3a", 0, 0, 0.2832]}, "method": {"name": "HSE06 supercell at one k-point, with the atoms relaxed from where r²SCAN+rVV10 left them after a search in PBEsol, and corrected for its size, with r²SCAN+rVV10's changes of energy in a larger supercell of 128 atoms", "program": "VASP 6.6.1, with our DFT code for the band gap and the permittivities, and pydefect 0.10.1 for the correction", "known_error": "Twenty donors' levels were 0.13 eV from measured ones on average, but the eight deeper than 0.1 eV were 0.3 off and the worst 1.2; those tests had no larger supercell and no relaxation in the hybrid."}, "notes": ["Only the nearest neighbours are listed, so longer bonds may be left out. An element's sites are numbered in the order in which the structure lists them."], "caution": "Some of these results are doubtful; see the notes after them.", "structure": {"cell": {"a": 4.019, "c": 25.252}, "sites": [["In", "3a", 0, 0, 0], ["In", "3a", 0, 0, 0.1103], ["Se", "3a", 0, 0, 0.2832], ["Se", "3a", 0, 0, 0.4938]], "relaxed_in": "r²SCAN+rVV10", "starting_structure": "a calculated one from the Materials Project"}, "values": {"host_band_gap_eV": 1.15, "stable_charges": [1, 0, -1], "transition_levels": [{"charges": "+1/0", "above_valence_band_eV": 0.92, "below_conduction_band_eV": 0.23}, {"charges": "0/-1", "above_valence_band_eV": 0.93, "below_conduction_band_eV": 0.22}], "capture_of_a_carrier": {"charge_before": 0, "captures": "hole", "zero_phonon_line_eV": 0.92, "relaxation_energy_eV": 0.65, "mean_phonon_energy_meV": 15, "huang_rhys_factor": 42.5, "classical_barrier_to_nonradiative_capture_eV": 0.03, "emission_peak_if_radiative_eV": null, "emission_width_at_300_K_eV": null}}, "ground_state": {"method": "r²SCAN+rVV10", "program": "our DFT code", "energy_above_hull_meV_per_atom": 0, "magnetic_order": "none"}, "notes_on_the_results": {"notes": ["Charges from +1 to −1 were calculated, in a supercell of 48 atoms whose images lie 11.9 Å apart. There, at one mean-value k-point, away from Γ, VASP relaxed 16 defect structures with PBEsol, and then, with r²SCAN+rVV10, the best at each charge that the defect held. A relaxation stops, often at its first step in the second functional, once it is predicted to gain under 4 meV more in the first or 8 meV in the second, and that gain is counted. One that runs out of steps may have up to 50 meV left. The size correction (after Kumagai and Oba) uses a static permittivity of 7.6 to 10.7 by axis. Each of two sites of Se had its own search through the charges. The numbers here are for the site Se1, on which the defect costs least in r²SCAN+rVV10, to within 0.05 eV, at a charge of −1.", "VASP then relaxed the perfect cell and three of the defect's structures in HSE06, on the same lattice but without dispersion forces. The perfect cell's atoms moved by up to 0.03 Å, which gained 0.04 eV, and the defect's structures were given the same moves beforehand. The valence-band top is the perfect cell's highest level, moved by r²SCAN's step from its k-point to the true top, and the gap of 1.1 eV is HSE06's by our DFT code.", "With r²SCAN+rVV10, VASP also relaxed the states that are stable or nearly so in a larger supercell, of 128 atoms whose images lie 16.1 Å apart, and corrected them likewise. That changed their energies by +0.05 eV at +1, −0.03 eV at 0 and +0.07 eV at −1. HSE06 wasn't run in that cell, and its energies at those charges are given the same changes.", "As the Fermi level rises through the gap, the defect's charge goes from +1 to 0, then −1. (+1/0) lies 0.92 eV above the valence-band top and 0.23 eV below the conduction-band bottom. (0/−1) lies 0.93 eV above the valence-band top and 0.22 eV below the conduction-band bottom.", "Counting from the valence-band top, the study from r²SCAN+rVV10's energies, in the same gap, has (+1/−1) at 0.83 eV.", "At a charge of +1, it has 3 In at 2.37 Å, where Se had 3 In at 2.63 Å, and lies 0.9 Å off the site. At a charge of 0, with one unpaired electron and 55% of the atoms' spin on two In, it has 2 In at 2.18 Å, where Se had 3 In at 2.63 Å, and lies 0.9 Å off the site. At a charge of −1, it has 2 In at 2.10 to 2.30 Å, where Se had 3 In at 2.63 Å, and lies 1.0 Å off the site.", "The defect's own relaxation in HSE06 gained 0.01 eV at +1, 0.10 eV at 0 and 0.02 eV at −1.", "At a charge of 0 the defect can capture a hole from the valence-band top, which frees 0.92 eV. The atoms then move, by 6.8 amu^½ Å in mass-weighted distance, and give 0.65 eV to phonons, so the emission peaks at 0.27 eV. Of that relaxation, 0.07 eV is the correction for the cell's size, mostly for the ions' polarisation beyond it. The motion and its forces are only those within the cell. By the forces that set off that motion, the phonons' mean energy is 15 meV, and so the Huang–Rhys factor is 43. That makes the band 0.24 eV wide at half its height in the cold, and 0.44 eV at 300 K. The two states' parabolas cross 0.03 eV up, which is the classical barrier to capture without light. Any error in HSE06's gap passes into these energies. Stiff modes rule the phonons' mean energy, so the Huang–Rhys factor is a lower bound. By these energies so much of what the capture frees goes to phonons that it would hardly give light, so its peak and width are only for information. In our one test, HSE06 put the emission of C in GaN 0.6 eV too low.", "The levels on the other site are only for information, and are from r²SCAN+rVV10's energies in the first supercell, counted from HSE06's valence-band top. On Se2 it costs as much in mid-gap, and has (+1/−1) at 0.80 eV.", "The charge 0 is stable by only 0.01 eV, which is within this method's error, so it may not be stable at all.", "The remaining notes are on the crystal's structure and ground state.", "At its size, the gap in r²SCAN+rVV10 is typically 20 to 40% too narrow, by our tests, and can be under half the real one."]}, "run_times": {"this_property": ["Our DFT code, r²SCAN single point, 2 runs (4 atoms): 4 s (100 k-points) and 9 s (392 k-points) on 4 vCPUs (AMD EPYC).", "Our DFT code, r²SCAN single point with band energies, 3 runs (4 atoms): from 7 s (196 k-points, bands at 4 k-points) to 11 s (242 k-points, bands at 150 k-points) on 4 vCPUs (AMD EPYC), summing to 26 s.", "Our DFT code, HSE06 single point (4 atoms, 196 k-points): 27 s on 16 vCPUs (AMD EPYC).", "Our DFT code, r²SCAN DFPT Γ-point phonons, permittivity and Born charges with their ground state (4 atoms, 242 k-points, further k-points of its own for the field's response): 24 s on 16 vCPUs (AMD EPYC).", "pydefect, finite-size charge corrections, 20 runs: 1 to 3 s each on 4 vCPUs, summing to 46 s.", "Its runs, timed or not, include those on the perfect crystal, and the semilocal search for the defect's structures."]}}